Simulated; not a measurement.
{"formula": "Nb6C5", "space_group": "C2/m", "property": "lattice thermal conductivity", "of": {"temperature_K": 600}, "method": {"name": "the phonons' Boltzmann equation with three-phonon, four-phonon and isotope scattering but none by electrons, and wave-like tunnelling between branches, on forces from r²SCAN", "program": "The DFT code, phono3py 4.13 and FourPhonon 1.3, with our own scripts for the force constants", "known_error": "In our test on six metals, against the lattice's part in published calculations that have the electrons' scattering, three came within 15% and three were about 2 to 4 times too high, and four carbides and nitrides that we checked for their high values were 4 to 9 times too high."}, "notes": ["The conductivity is a mean over directions, for the perfect lattice as it is at 0 K, whether or not that survives to this temperature.", "The force constants were fitted to the forces in 128 randomly displaced supercells, without the long-range forces of Born charges, which need a gap.", "In r²SCAN the crystal has no gap, or one of under 0.1 eV. Heat that electrons carry, which is most of a good metal's, is left out, and so is their scattering of phonons. In our test, InAs, InSb and black phosphorus, whose calculated gaps are under 0.1 eV, came within 13% of their measured conductivities. Cu, TiC and θ-TaN came within 15% of the lattice's part in published calculations that have that scattering, but W was 4 times as high. Al was about 2 to 3.5 times as high as published even without it.", "The strongest bonds set the cubic forces' share, which says little of a loosely held atom.", "The carriers' medians are weighted by the heat that each mode carries, and that of the free path needn't be the product of the other two. These medians follow whichever modes still carry the heat, so more scattering can raise them.", "Branches are counted from the lowest at each wavevector.", "The phonons' mesh has 810 wavevectors, and a listed mode's share of the heat is that of all its equivalent wavevectors together. The modes nearest Γ also stand for the longer waves that the mesh misses, so their shares, and those of the lowest frequencies, depend on the mesh. The four-phonon rates are sampled at random, so the lifetime and share of a mode that is scattered mostly that way can be far off.", "Tunnelling between branches is in the conductivity, and is left out of the shares of the heat and of the medians. Tunnelling isn't calculated again for any figure in grains, with one isotope or without four-phonon scattering.", "The grains' walls are taken to scatter every phonon.", "This cell is nearly made up of copies of a smaller one, whose branches it folds together, so tunnelling's share isn't settled. In our test, on structures that a learned potential relaxed and with its forces, practically pure MgO, Si and AlN in cells of 16 to 64 atoms got 11 to 25% less conductivity than in their own cells, and up to 22% of it counted as tunnelling, against under 1%.", "The heat capacity and the diffusivity too are the vibrations' alone.", "The supercells' electrons are smeared by 0.2 eV, which weakens any anomaly that comes from the Fermi surface.", "Wavevectors q are in the reciprocal axes of the conventional cell."], "caution": "Some of these results are doubtful; see the notes after them.", "structure": {"cell": {"a": 5.489, "b": 9.495, "c": 5.479, "beta": 109.68}, "sites": [["Nb", "4i", 0.2358, 0, 0.7644], ["Nb", "8j", 0.2404, 0.1765, 0.2466], ["C", "2a", 0, 0, 0], ["C", "4g", 0, 0.3332, 0], ["C", "4h", 0, 0.1647, 0.5]], "relaxed_in": "r²SCAN", "starting_structure": "a measured one from the Crystallography Open Database"}, "values": {"conductivity_W_per_m_K": 22, "conductivity_by_axis_W_per_m_K": {"a": 23, "b": 20, "c": 24}, "isotopically_pure_conductivity_W_per_m_K": 23, "conductivity_in_100_nm_grains_W_per_m_K": 14, "lattice_thermal_diffusivity_mm2_per_s": 7.2, "isochoric_heat_capacity_MJ_per_m3_K": 3.11, "heat_carriers": {"median_free_path_nm": 48, "median_speed_km_per_s": 2.9, "median_lifetime_ps": 22, "percent_of_heat_capacity_that_carries_half_the_heat": 3.9}, "frequency_below_which_heat_is_carried_cm-1": {"50%": 139, "90%": 219}, "percent_of_heat_by_frequency_cm-1": {"0 to 50": 6, "50 to 75": 9, "75 to 100": 8, "100 to 125": 16, "125 to 150": 20, "150 to 175": 9, "175 to 200": 12, "200 to 225": 14, "225 to 250": 4, "over 250": 2}, "percent_of_heat_by_branch": {"1": 24, "2": 18, "3": 21, "4": 3, "5": 3, "6": 3, "7 to 33": 28}, "modes_that_carry_the_most_heat": [{"branch": 3, "at": "q = (0, 0, 1/9)", "equivalent_wavevectors": 2, "frequency_cm-1": 56, "speed_km_per_s": 7.6, "lifetime_ps": 54, "percent_of_heat": 1.9}, {"branch": 3, "at": "q = (1/9, 0, 0)", "equivalent_wavevectors": 2, "frequency_cm-1": 54, "speed_km_per_s": 7.3, "lifetime_ps": 38, "percent_of_heat": 1.2}, {"branch": 1, "at": "q = (1/9, 1/5, 0)", "equivalent_wavevectors": 4, "frequency_cm-1": 44, "speed_km_per_s": 4.3, "lifetime_ps": 49, "percent_of_heat": 1.0}, {"branch": 3, "at": "q = (1/9, 1/5, −1/9)", "equivalent_wavevectors": 4, "frequency_cm-1": 81, "speed_km_per_s": 6.9, "lifetime_ps": 19, "percent_of_heat": 1.0}, {"branch": 1, "at": "q = (0, 1/5, 1/9)", "equivalent_wavevectors": 4, "frequency_cm-1": 45, "speed_km_per_s": 4.4, "lifetime_ps": 47, "percent_of_heat": 1.0}, {"branch": 1, "at": "q = (1/9, 0, −1/9)", "equivalent_wavevectors": 2, "frequency_cm-1": 34, "speed_km_per_s": 4.2, "lifetime_ps": 75, "percent_of_heat": 0.8}, {"branch": 3, "at": "q = (0, 1/5, 0)", "equivalent_wavevectors": 2, "frequency_cm-1": 54, "speed_km_per_s": 7.4, "lifetime_ps": 23, "percent_of_heat": 0.8}, {"branch": 3, "at": "q = (1/9, 2/5, −1/9)", "equivalent_wavevectors": 4, "frequency_cm-1": 115, "speed_km_per_s": 5.9, "lifetime_ps": 27, "percent_of_heat": 0.8}], "heat_capacity_weighted_anharmonic_linewidth_percent_of_frequency": 0.46, "cubic_forces_at_classical_thermal_displacements_percent_of_harmonic": 16, "four_phonon_percent_of_heat_carrying_phonons_scattering": 22, "tunnelling_percent_of_conductivity": null}, "ground_state": {"method": "r²SCAN", "program": "dft", "energy_above_hull_meV_per_atom": 0, "magnetic_order": "none"}, "notes_on_the_results": {"notes": ["Its phonons live so long that scattering by electrons, which is left out, may well dominate. So the conductivity may be several times too high, and fall too fast with temperature.", "The conductivity would be 46% higher without four-phonon scattering, and 1% higher in the relaxation-time approximation. The rise without four-phonon scattering is more than those collisions' share suggests, partly since it rests on modes with little other scattering, which are sampled coarsely.", "Our own correction for the longest sound waves, which phono3py's mesh samples poorly, gives 6% of the conductivity.", "A separate calculation of its harmonic spectrum, by frozen waves, found no imaginary mode at its own wavevectors.", "The remaining notes are on the crystal's structure and ground state.", "Learned potentials relaxed some other structures of this formula and put them higher, and DFT didn't calculate them, so one may still be lower."]}, "run_times": {"this_property": ["Drawing of randomly displaced supercells: 2 s on 4 vCPUs (AMD EPYC).", "r²SCAN single point, 132 runs: from 10 s (33 atoms, 36 k-points) to 99 s (55 atoms, 84 k-points) on 16 vCPUs, summing to 56 min.", "phono3py and FourPhonon, phonon Boltzmann transport with three-phonon scattering and randomly sampled four-phonon processes, after a fit of force constants to given forces (11 atoms, 810 three-phonon q-points): 4.5 min on 16 vCPUs (AMD EPYC).", "Together these used 16 vCPU-hours."]}}